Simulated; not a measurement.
{"formula": "C32H20Cl4F6N4NiS2", "space_group": "P-1", "property": "Bader charges", "method": {"name": "r²SCAN+rVV10, with Bader's analysis of the density", "program": "our DFT code", "known_error": "In our tests on over 100 crystals, our DFT code's and VASP's mean charges of an element differed by 0.01 e in the median, and by about 0.3 e at most, in perchlorates, where our DFT code's match a calculation with all the electrons."}, "notes": ["Sites are numbered by element in the order of the structure's list, and are given only where an element's atoms differ by 0.05 e or more.", "A Bader charge is not an oxidation state: in a salt it's usually smaller, and in an alloy it also counts how the atoms share the space.", "Our own script averages the atoms' charges, and gives any maximum of the density on a bond between two like atoms of a non-metal or metalloid to those atoms.", "The remaining notes are on the crystal's structure and ground state.", "In a crystal of molecules, the gap in r²SCAN+rVV10 was typically 35 to 45% narrower than by G₀W₀ in our tests."], "values": {"mean_charges_e": {"N": -1.43, "H": 0.12, "Ni": 0.76, "C": 0.21, "S": 0.47, "Cl": -0.25, "F": -0.67}, "charges_of_unlike_sites_e": {"H1": 0.09, "H2": 0.1, "H3": 0.09, "H4": 0.16, "H5": 0.15, "H6": 0.11, "H7": 0.08, "H8": 0.15, "H9": 0.15, "H10": 0.09, "C1": 0.81, "C2": -0.04, "C3": -0.03, "C4": 0.0, "C5": 0.2, "C6": 0.82, "C7": 0.01, "C8": 0.01, "C9": 0.03, "C10": 0.0, "C11": -0.23, "C12": -0.01, "C13": 2.0, "C14": 0.01, "C15": -0.23, "C16": -0.02}, "mean_basin_volumes_Å3": {"N": 21.2, "H": 6.0, "Ni": 13.0, "C": 10.3, "S": 16.4, "Cl": 30.7, "F": 14.6}}, "structure": {"cell": {"a": 7.367, "b": 10.616, "c": 11.862, "alpha": 102.68, "beta": 102.99, "gamma": 107.93}, "sites": [["N", "2i", 0.0734, 0.7448, 0.0294], ["N", "2i", 0.351, 0.1643, 0.227], ["H", "2i", 0.0056, 0.8341, 0.2908], ["H", "2i", 0.1143, 0.6925, 0.4082], ["H", "2i", 0.1311, 0.0915, 0.3776], ["H", "2i", 0.1667, 0.6862, 0.8607], ["H", "2i", 0.2248, 0.5838, 0.1039], ["H", "2i", 0.266, 0.3828, 0.1676], ["H", "2i", 0.2881, 0.3389, 0.4946], ["H", "2i", 0.3708, 0.6676, 0.8056], ["H", "2i", 0.3671, 0.8074, 0.6169], ["H", "2i", 0.5049, 0.4215, 0.3647], ["Ni", "1a", 0, 0, 0], ["C", "2i", 0.0405, 0.8423, 0.0165], ["C", "2i", 0.1087, 0.8856, 0.3826], ["C", "2i", 0.1712, 0.8046, 0.4486], ["C", "2i", 0.1784, 0.03, 0.4311], ["C", "2i", 0.2148, 0.6196, 0.8008], ["C", "2i", 0.2138, 0.102, 0.139], ["C", "2i", 0.3097, 0.8668, 0.5651], ["C", "2i", 0.3138, 0.0944, 0.5483], ["C", "2i", 0.3321, 0.5995, 0.1898], ["C", "2i", 0.3557, 0.4881, 0.2268], ["C", "2i", 0.3757, 0.0099, 0.6116], ["C", "2i", 0.3923, 0.3551, 0.5821], ["C", "2i", 0.3999, 0.0863, 0.8571], ["C", "2i", 0.4119, 0.2418, 0.6167], ["C", "2i", 0.451, 0.7316, 0.2692], ["C", "2i", 0.4911, 0.5109, 0.3391], ["S", "2i", 0.4376, 0.8887, 0.2466], ["Cl", "2i", 0.0646, 0.5839, 0.648], ["Cl", "2i", 0.1813, 0.4668, 0.8444], ["F", "2i", 0.2225, 0.0891, 0.8064], ["F", "2i", 0.3755, 0.964, 0.8738], ["F", "2i", 0.4921, 0.1875, 0.9612]], "relaxed_in": "r²SCAN+rVV10", "starting_structure": "a measured one from the Crystallography Open Database"}, "ground_state": {"method": "r²SCAN+rVV10", "program": "our DFT code", "energy_above_hull_meV_per_atom": 405, "magnetic_order": "none"}, "notes_on_the_results": {"notes": ["The basins leave out 3% of the cell, where the density is under 0.001 electrons per bohr³."]}, "run_times": {"this_property": ["Our DFT code, r²SCAN+rVV10 single point with Bader charges (69 atoms, 60 k-points): 79 s on 16 vCPUs (Intel Xeon)."]}}